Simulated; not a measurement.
{"formula": "La2MnIr4Ge3", "space_group": "P-4m2", "property": "relaxed structure and formation energy", "method": {"name": "r²SCAN", "program": "our DFT code", "known_error": "On magnetic metals in our tests, it missed measured formation enthalpies by 0.08 eV per atom and volumes by 2% on average. Its competing phases and elements may have used any of our builds. Put on one zero, their energies agreed within 0.13 meV per atom in nine of ten, but about one magnetic run in fifty ended in another state."}, "notes": ["A learned potential took the relaxation's first steps, and DFT finished it. No distortion of lower symmetry was looked for, except any that an order of spins or orbitals brings, so the crystal may be unstable against one.", "The values with spin–orbit coupling rest on a further run, with no atom moved and the spins started along c. All the others leave it out. In our tests on six compounds, our DFT code and VASP differed by 0.01 eV per atom on average in the coupling's effect on the formation energy.", "The hull is built from a list of measured and predicted phases of these elements, in the same method. Most of those were relaxed by a learned potential and then loosely by DFT, which in a few left the potential's cell as it was.", "In our tests the cohesive energies of 22 transition metals missed by 0.4 eV per atom on average, and a compound carries its elements' errors in proportion.", "The states at the Fermi level are averaged over about 0.1 eV.", "A label such as Ir1 counts that element's sites, in the structure's order.", "The formation energy is relative to double hcp La, antiferromagnetic δ-Mn (lower in r²SCAN than its usual form), fcc Ir and diamond Ge.", "Our list of phases has no other structure of this formula, so none was compared.", "r²SCAN can give a metal moments that are too large, or that the real one lacks, and can choose the wrong order."], "structure": {"cell": {"a": 4.231, "c": 10.432}, "sites": [["La", "2g", 0, 0.5, 0.2502], ["Mn", "1a", 0, 0, 0], ["Ir", "1c", 0.5, 0.5, 0.5], ["Ir", "1d", 0, 0, 0.5], ["Ir", "2g", 0, 0.5, 0.8675], ["Ge", "1b", 0.5, 0.5, 0], ["Ge", "2g", 0, 0.5, 0.6279]], "relaxed_in": "r²SCAN", "before_relaxation": {"source": "a calculated one from the Alexandria database", "space_group": "P-4m2", "cell": {"a": 4.224, "c": 10.612}, "sites": [["La", "2g", 0, 0.5, 0.2484], ["Mn", "1a", 0, 0, 0], ["Ir", "1c", 0.5, 0.5, 0.5], ["Ir", "1d", 0, 0, 0.5], ["Ir", "2g", 0, 0.5, 0.8635], ["Ge", "1b", 0.5, 0.5, 0], ["Ge", "2g", 0, 0.5, 0.6276]]}}, "values": {"formation_energy_eV_per_atom": -0.832, "energy_above_hull_meV_per_atom": 0, "cohesive_energy_eV_per_atom": 5.95, "band_gap_eV": 0.0, "states_at_fermi_level_per_eV_per_atom": 0.56, "unenhanced_sommerfeld_coefficient_mJ_per_K2_per_mol_of_atoms": 1.32, "density_g_per_cm3": 11.73, "volume_Å3_per_atom": 18.67, "magnetic_order": "antiferromagnetic", "kind_of_order_is_decided_in_this_method": true, "net_moment_μB_per_formula_unit": 0.0, "formation_energy_with_spin_orbit_eV_per_atom": -0.82, "band_gap_with_spin_orbit_eV": 0.0, "states_at_fermi_level_with_spin_orbit_per_eV_per_atom": 0.55, "dimensions_of_bonding": 3, "is_polar": false, "nearest_neighbours_Å": {"Ir–Ge": 2.5, "Mn–Ir": 2.53, "La–Ir": 3.23}, "neighbours": {"La": "8 Ir (4 at 3.23 and 4 at 3.36 Å), 6 Ge (4 at 3.25 and 2 at 3.36 Å) and 2 Mn at 3.36 Å [1 more Ge at 3.94 Å]", "Mn": "4 Ir at 2.53 Å, 4 Ge at 2.99 Å and 4 La at 3.36 Å [distorted cuboctahedron]", "Ir1 and Ir2": "4 Ge at 2.50 Å, 4 Ir at 2.99 Å and 4 La at 3.36 Å", "Ir3": "3 Ge (1 at 2.50 and 2 at 2.53 Å), 2 Mn at 2.53 Å and 4 La at 3.23 Å", "Ge1": "4 Ir at 2.53 Å, 4 Mn at 2.99 Å and 4 La at 3.36 Å [distorted cuboctahedron]", "Ge2": "5 Ir at 2.50 Å and 4 La at 3.25 Å"}, "lowest_mixture_of_other_formulas": [{"formula": "La3Ir4Ge4", "space_group": "Immm", "share_of_atoms": 0.55, "formation_energy_eV_per_atom": -0.922, "structure_is_by_analogy": true}, {"formula": "LaIr2Ge2", "space_group": "P4/nmm", "share_of_atoms": 0.25, "formation_energy_eV_per_atom": -0.869, "structure_is_from": "the Materials Project"}, {"formula": "MnIr", "space_group": "P4/mmm", "share_of_atoms": 0.2, "formation_energy_eV_per_atom": -0.471, "structure_is_by_analogy": true}], "energy_above_that_mixture_meV_per_atom": -14}, "run_times": {"relaxation_and_ground_state": ["The learned potential PET-OMat, first guess at the structure, which DFT may not use (10 atoms): 8 s on 4 vCPUs (AMD EPYC).", "Our DFT code, r²SCAN single point, 3 runs (10 atoms, spin-polarised): from 21 s (64 k-points) to 40 s (256 k-points, light settings) on 4 vCPUs (AMD EPYC), summing to 88 s.", "Our DFT code, r²SCAN single point, 8 runs (spin-polarised): from 14 s (20 atoms, 128 k-points, light settings) to 55 s (40 atoms, 81 k-points, light settings) on 16 vCPUs, summing to 4.1 min.", "Our DFT code, r²SCAN relaxation, 2 runs (spin-polarised, 5 steps): 17 s (10 atoms, 196 k-points) and 40 s (20 atoms, 100 k-points) on 16 vCPUs (AMD EPYC).", "Our DFT code, r²SCAN single point with band energies (20 atoms, 243 k-points, bands at 65 k-points, spin-polarised): 69 s on 16 vCPUs (AMD EPYC).", "Our DFT code, r²SCAN single point with density of states (20 atoms, 75 k-points, 600-point k-mesh for the density of states, spin-polarised): 42 s on 16 vCPUs (AMD EPYC).", "Our DFT code, r²SCAN+SOC single point with density of states (20 atoms, 75 k-points, 600-point k-mesh for the density of states): 1.9 min on 16 vCPUs (AMD EPYC).", "Together these used 2.4 vCPU-hours."]}}